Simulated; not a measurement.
{"formula": "Ru2CrGe", "space_group": "Fm-3m", "property": "phonon spectrum", "method": {"name": "harmonic phonons by finite displacements in r²SCAN", "program": "Our DFT code for the forces and phonopy 4.13 for the dynamical matrices, with our own scripts for the force constants, their interpolation and the sums", "known_error": "In our tests of r²SCAN on magnetic insulators, mostly with a U, the highest optical frequency at Γ, without any longitudinal shift, was typically 1% from the measured one and at worst 35% (17 crystals), and the entropy, which lacks the spins' part, up to 22% too low (4). Those tests had phonopy's usual interpolation, and not this one, which hasn't been tested against measurement. It's least sure for the softest sound waves, which it can make too stiff or too soft, and so for the displacements, above all in layers, chains or molecules."}, "notes": ["The force constants are from frozen waves at 7 distinct wavevectors, on a superlattice that is at least 11 Å across.", "In its magnetic state the force constants repeat in a cell 2 times the primitive one, in which modes are counted.", "The modes are counted in a larger cell than the crystal's primitive one, and each wave holds several of the crystal's own. So Γ, the zone's boundary and a wave that doubles the cell are here the larger cell's, and no frequency counts as the crystal's value at one of those.", "The sums over the modes are given whether or not the crystal survives to each temperature, and leave out anharmonicity, thermal expansion and the spins' part.", "An instability between the calculated wavevectors could be missed, as could a weak one to a uniform strain.", "The Debye temperature is that of a Debye spectrum with the same mean frequency, and can lie far from the usual one, which rests on the sound waves.", "Wavevectors q are in the reciprocal axes of the conventional cell.", "The remaining notes are on the crystal's structure and ground state.", "r²SCAN can choose the wrong magnetic order, or give one to a crystal that really has none."], "caution": "Some of these results are doubtful; see the notes after them.", "values": {"has_imaginary_modes": false, "highest_frequency_cm-1": 336, "dispersion_in_the_larger_cell_cm-1": {"(ζ, 0, 0)": {"ζ = 0": [0, 0, 0, 139, 139, 157, 157, 160, 175, 217, 217, 217, 221, 221, 242, 243, 243, 243, 261, 261, 263, 280, 280, 320], "ζ = 1/4*": [55, 55, 88, 147, 147, 153, 164, 172, 184, 204, 204, 205, 216, 221, 234, 241, 242, 252, 266, 268, 278, 281, 282, 310], "ζ = 1/2*": [104, 106, 142, 158, 160, 166, 169, 176, 178, 179, 189, 201, 204, 209, 209, 237, 238, 260, 271, 273, 275, 291, 292, 317], "ζ = 3/4*": [141, 143, 145, 147, 151, 151, 153, 166, 172, 175, 181, 182, 206, 217, 220, 227, 227, 252, 275, 276, 278, 280, 309, 325], "ζ = 1": [138, 138, 139, 139, 154, 154, 161, 161, 161, 161, 171, 171, 220, 220, 221, 221, 243, 243, 277, 277, 278, 278, 318, 318]}, "(ζ, ζ, 0)": {"ζ = 0": [0, 0, 0, 139, 139, 157, 157, 160, 175, 217, 217, 217, 221, 221, 242, 243, 243, 243, 261, 261, 263, 280, 280, 320], "ζ = 1/8*": [36, 39, 65, 137, 150, 152, 162, 168, 179, 210, 211, 212, 219, 220, 240, 241, 244, 248, 264, 266, 269, 279, 281, 315], "ζ = 1/4*": [68, 75, 125, 133, 144, 171, 174, 175, 190, 194, 198, 200, 219, 221, 231, 237, 248, 253, 268, 269, 275, 282, 286, 302], "ζ = 3/8*": [94, 106, 125, 138, 164, 170, 177, 179, 186, 189, 203, 215, 219, 220, 221, 228, 248, 249, 269, 269, 274, 288, 288, 298], "ζ = 1/2": [113, 113, 127, 127, 162, 162, 179, 179, 205, 205, 211, 211, 216, 216, 220, 220, 245, 245, 267, 267, 278, 278, 297, 297]}, "(ζ, ζ, ζ)": {"ζ = 0": [0, 0, 0, 139, 139, 157, 157, 160, 175, 217, 217, 217, 221, 221, 242, 243, 243, 243, 261, 261, 263, 280, 280, 320], "ζ = 1/8*": [45, 45, 79, 140, 149, 153, 158, 170, 182, 208, 212, 214, 216, 222, 240, 241, 243, 244, 265, 265, 275, 279, 280, 318], "ζ = 1/4*": [86, 86, 137, 143, 146, 160, 172, 180, 191, 197, 202, 204, 213, 227, 238, 240, 242, 243, 267, 269, 274, 278, 294, 308], "ζ = 3/8*": [121, 121, 133, 146, 159, 170, 179, 180, 181, 193, 206, 206, 231, 233, 236, 236, 240, 240, 265, 267, 268, 271, 290, 293], "ζ = 1/2": [146, 146, 147, 147, 158, 158, 158, 158, 195, 195, 211, 211, 234, 234, 240, 240, 240, 240, 263, 263, 265, 265, 283, 283]}}, "density_of_states": {"bin_width_cm-1": 20, "percent_of_modes": [0, 0, 0, 1, 1, 3, 7, 9, 12, 11, 12, 12, 7, 14, 6, 4, 1]}, "mean_frequency_cm-1": 209, "mean_frequency_by_element_cm-1": {"Ru": 192, "Cr": 256, "Ge": 196}, "debye_temperature_of_the_mean_frequency_K": 401, "widest_gap_cm-1": 0, "zero_point_energy_meV_per_atom": 38.9, "vibrational_free_energy_meV_per_atom": {"50 K": 39, "100 K": 37, "200 K": 24, "298 K": 1, "600 K": -112, "1000 K": -321}, "vibrational_entropy_J_per_K_mol_atoms": {"50 K": 1.1, "100 K": 6.4, "200 K": 18.2, "298 K": 26.9, "600 K": 43.5, "1000 K": 56.1}, "isochoric_heat_capacity_J_per_K_mol_atoms": {"50 K": 3.4, "100 K": 12.6, "200 K": 20.6, "298 K": 22.8, "600 K": 24.4, "1000 K": 24.7}, "isochoric_specific_heat_at_298_K_J_per_g_K": 0.279, "mean_on_site_force_constant_N_per_m": {"Ru": 235, "Cr": 208, "Ge": 175}, "rms_displacement_along_one_axis_at_298_K_Å": {"Ru": 0.053, "Cr": 0.056, "Ge": 0.06}, "rms_displacement_along_one_axis_at_0_K_Å": {"Ru": 0.031, "Cr": 0.037, "Ge": 0.036}}, "structure": {"cell": {"a": 5.964}, "sites": [["Ru", "8c", 0.25, 0.25, 0.25], ["Cr", "4a", 0, 0, 0], ["Ge", "4b", 0.5, 0.5, 0.5]], "relaxed_in": "r²SCAN", "starting_structure": "a calculated one from the Materials Project"}, "ground_state": {"method": "r²SCAN", "program": "our DFT code", "energy_above_hull_meV_per_atom": 0, "magnetic_order": "antiferromagnetic"}, "repeats": [{"of": "harmonic phonons", "report": ["Harmonic phonons in VASP with r²SCAN: not settled, since its runs at q = (1/2, 0, 0) and the zone-boundary point q = (1, 0, 0) didn't finish. Here q is in the reciprocal axes of the conventional cell.", "At each wavevector that has a result, the lowest mode in VASP, with our DFT code's in brackets, is 113 (113) cm⁻¹ at q = (1/2, 1/2, 0), 137 (137) cm⁻¹ at q = (1, 1/2, 0), 139 (139) cm⁻¹ at Γ and 146 (146) cm⁻¹ at q = (1/2, 1/2, 1/2). With the corrections from those waves alone, the following confirms nothing. The sums over the zone give a mean frequency of 209 cm⁻¹, a zero-point energy of 38.9 meV per atom, and at 298 K an entropy of 26.9 and a heat capacity of 22.8 J/(K·mol of atoms)."], "run_times": {"this_calculation": ["Our DFT code, r²SCAN single point, 19 runs (spin-polarised): from 1.8 min (16 atoms, 576 k-points) to 13 min (32 atoms, 288 k-points) on 16 vCPUs, summing to 2.2 h.", "phonopy, phonon spectrum and thermal properties from given force constants (8 atoms): 1 s on 4 vCPUs (AMD EPYC)."]}}], "notes_on_the_results": {"notes": ["For the interpolation, each force constant is shared among its pair's periodic images, with weights that fall as the seventh power of their distance, and the shares are then adjusted to meet Born and Huang's conditions of rotational invariance and zero stress. That leaves the modes at the superlattice's own wavevectors as they were calculated.", "With so small a gap the electrons are smeared by 0.15 eV, as a metal's are, which can put some of them across it.", "The band gap in r²SCAN is too small for Born charges, so the LO–TO splitting is left out near Γ, and the top of each band of modes may be too low. So may the highest frequency, and any gap between the bands may be too wide or not be real.", "At Γ the optical modes are at 139 (×2), 157 (×2), 160, 175, 217, 217 (×2), 221 (×2), 242, 243, 243 (×2), 261 (×2), 263, 280 (×2) and 320 cm⁻¹.", "On the zone's boundary, where a wave doubles the cell, the lowest mode at each point is 103 cm⁻¹ at q = (1/2, 0, 0), 113 cm⁻¹ at q = (1/2, 1/2, 0), 137 cm⁻¹ at q = (1, 1/2, 0), 138 cm⁻¹ at q = (1, 0, 0) and 146 cm⁻¹ at q = (1/2, 1/2, 1/2). The softest has 68% of its kinetic energy on Ru, 21% on Ge and 11% on Cr.", "The spectrum has no gap wider than 6 cm⁻¹.", "The forces are those of its calculated antiferromagnetic order at 0 K.", "The dispersion's lines are in the reciprocal axes of the conventional cell, and run from Γ up to the wave that doubles the cell in which modes are counted, so each point also has the modes that are folded onto it. A point with * is interpolated, which is least sure for the lowest branches, and can make a real mode imaginary, or an imaginary one real. The moments make some equivalent directions unlike. Each line is only one of those, and its indices don't say which. Without the LO–TO splitting, its longitudinal modes may be too low at ζ = 0, and any interpolated point is less sure.", "The remaining notes are on the crystal's structure and ground state.", "Calculated moments can open a gap as narrow as this crystal's in one that is really a metal, as r²SCAN's do in TaSe₂, though a real gap may also be wider."]}, "run_times": {"this_property": ["Our DFT code, r²SCAN single point, 27 runs (spin-polarised): from 40 s (16 atoms, 576 k-points) to 17 min (32 atoms, 288 k-points) on 16 vCPUs, summing to 3.7 h.", "phonopy, phonon spectrum and thermal properties from given force constants (8 atoms): 1 s on 4 vCPUs (AMD EPYC).", "phonopy, phonon spectrum and thermal properties from given force constants (8 atoms): 1 s on 1 vCPU (Intel Xeon).", "phonopy, phonon density of states from given force constants (8 atoms): 1 s on 1 vCPU (Intel Xeon).", "phonopy, phonon dispersion from given force constants (8 atoms): 1 s on 1 vCPU (Intel Xeon).", "Together these used 59 vCPU-hours."]}}